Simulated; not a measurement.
{"molecule": "ClF4", "what": "The cross section and rate for the ionisation of chlorine tetrafluoride by electrons, with its polarisability, in the gas", "formula": "ClF4", "about": "Each species is calculated as one molecule in vacuum, in its lowest form found. Molecules are chosen to fill series, and some have never been made.", "series": ["The ions of MF4, in the gas", "The ions of ClFₙ, in the gas"], "method": {"structure": "The lowest form found of the neutral, a doublet, from starts that the learned potential OrbMol-v2 proposed. It was relaxed in ωB97X-D3(BJ), in PySCF.", "cross_section": "The binary-encounter-Bethe (BEB) model of Kim and Rudd (Phys. Rev. A 50, 3954), a formula with no fitted constant, on the binding and kinetic energies of Hartree–Fock orbitals from PySCF 2.15.1. Those are in def2-TZVP. The level with the largest share (87%) of the orbital that ωB97X-D3(BJ)'s ion lacks is moved to ωB97M-V's vertical ionisation energy, as is any that lies above that, and the others keep Hartree–Fock's energies, which are often too deep. The rates depend strongly on those levels, so they're rougher than the peak. It's the total over all the ions that a collision gives, but leaves out excitation followed by autoionisation. Orbitals of like energies are listed together. Atoms beyond Ne have that basis uncontracted, and SBKJC core potentials, after Huo and Kim (Chem. Phys. Lett. 319, 576). Ionisation from those cores is left out.", "on_G₀W₀'s_levels": "The same sum, on ωB97X-D3(BJ)'s orbitals in that basis, with their binding energies from PySCF's G₀W₀ (density-fitted, by analytic continuation), and with no level moved. Each estimates a band of the photoelectron spectrum, without spin–orbit coupling, though beyond about 20 eV a real band often breaks up into satellites. Levels that DFT puts deeper than 40 eV only keep DFT's energies, and are marked so. A level's make-up is Löwdin's, in the free atoms' orbitals. Each spin has levels of its own, which only roughly stand for the ion's multiplets.", "dipole_and_polarisability": "ωB97M-V without its VV10 term, in PySCF, with all electrons in x2c-TZVPPall and diffuse functions. The polarisability is the electronic part alone, from the dipole in small static fields."}, "checks_against_measurements": ["On 13 measured peak cross sections of main-group molecules (etchants, CO2 and halides of Si, Ga, Ge and Sn), BEB on Hartree–Fock's levels is off by a mean of 1.54 Å² (20.6%), and it misses the limits that were set beforehand (20% in values, 50% in their differences, and 85% of those with the right sign). Its mean signed error is -9.8%, and its largest is 3.71 Å². Its differences between related molecules are 38% off, and 10 of the 11 that are clearly not zero have the right sign. On those 13, BEB on G₀W₀'s levels is off by 22.7%, and misses the limits too. On 7 more (alcohols, oxides of nitrogen and C2H2), which are too few to judge, the two are off by 12.5% and 20.6%, or 16.1% and 19.5% with a rough value for SiMe4.", "The rates, and the cross sections away from the peak, aren't checked.", "On 240 measured photoelectron bands up to 20 eV, of 50 small closed-shell molecules with no metal (matched in order), G₀W₀ is off by a mean of 0.24 eV (1.6%) and at most 1.0 eV, which passes the limit of 3% that was set beforehand. On 58 measured first bands of closed shells, many with heavy atoms, G₀W₀ is off by a mean of 0.15 eV (1.3%) and at most 0.5 eV, which passes the limit of 3% that was set beforehand. Radicals' aren't checked.", "On 16 measured polarisabilities (of hydrides, halides, three metallocenes and OsO4), ωB97M-V is off by a mean of 0.31 Å³ (3.6%), which passes the limit of 6% that was set beforehand, as do its trends. It had no case like this one, so this counts as unchecked."], "vertical_ionisation_energy_eV": {"ωB97M-V": 12.65, "PBE0-D3(BJ)": 12.74, "r²SCAN-D4": 12.44, "B2GP-PLYP-D3(BJ)": 12.75, "CCSD(T)": 12.46}, "Hartree–Fock_orbitals_[binding_eV,kinetic_eV,electrons]": [[14.9, 85.3, 1, "moved to the ionisation energy"], [15.2, 65.9, 1], [15.8, 81.4, 1], [15.9, 68.7, 1], [18.0, 95.8, 2], [18.1, 85.8, 2], [19.0, 89.1, 4], [19.3, 84.5, 2], [19.8, 86.6, 3], [20.9, 77.8, 2], [21.4, 58.2, 1], [22.8, 62.7, 2], [22.9, 50.4, 1], [24.1, 69.3, 2], [32.1, 54.2, 1], [33.4, 54.5, 1], [43.1, 109.0, 1], [44.1, 99.9, 2], [44.3, 111.0, 1], [45.3, 103.1, 2], [46.2, 77.9, 1], [47.2, 81.5, 1], [717.4, 1013.5, 8]], "BEB_cross_section_Å²": {"15 eV": 0.0471, "20 eV": 0.436, "30 eV": 2.26, "50 eV": 4.61, "70 eV": 5.73, "100 eV": 6.33, "200 eV": 5.99, "500 eV": 4.04, "1000 eV": 2.59}, "its_peak": {"eV": 122, "Å²": 6.41}, "BEB_rate_coefficient_for_Maxwellian_electrons_m³_per_s": {"kT = 2 eV": {"value": 1.1e-17, "with_the_methods'_highest_and_lowest_ionisation_energies": [1e-17, 1.1e-17]}, "kT = 3 eV": {"value": 1.8e-16, "with_the_methods'_highest_and_lowest_ionisation_energies": [1.8e-16, 1.9e-16]}, "kT = 5 eV": {"value": 2.3e-15, "with_the_methods'_highest_and_lowest_ionisation_energies": [2.3e-15, 2.4e-15]}, "kT = 10 eV": {"value": 2.2e-14, "with_the_methods'_highest_and_lowest_ionisation_energies": [2.2e-14, 2.2e-14]}}, "on_G₀W₀'s_levels": {"G₀W₀_levels_[binding_eV,kinetic_eV,electrons,make-up]": [[12.8, 85.2, 1, "64% F 2p, 21% Cl 3p"], [14.0, 79.0, 2, "69% F 2p, 20% Cl 3p"], [15.0, 97.6, 2, "100% F 2p"], [15.3, 90.2, 1, "99% F 2p"], [15.7, 89.2, 2, "99% F 2p"], [16.1, 88.1, 5, "100% F 2p"], [16.6, 85.7, 3, "98% F 2p"], [17.1, 89.3, 1, "96% F 2p"], [17.8, 76.0, 2, "98% F 2p"], [19.0, 48.7, 1, "50% F 2p, 49% Cl 3p"], [19.9, 44.1, 1, "57% Cl 3p, 41% F 2p"], [20.8, 65.8, 2, "59% F 2p, 29% Cl 3p"], [21.2, 68.0, 2, "62% F 2p, 27% Cl 3p"], [28.2, 62.3, 1, "48% Cl 3s, 33% F 2s"], [28.8, 63.3, 1, "49% Cl 3s, 34% F 2s"], [37.1, 111.4, 2, "99% F 2s"], [38.0, 100.3, 4, "84% F 2s"], [39.9, 72.0, 2, "66% F 2s, 29% Cl 3s"], [675.2, 1012.9, 8, "100% F 1s", "DFT's"]], "BEB_cross_section_Å²": {"15 eV": 0.0762, "20 eV": 1.04, "30 eV": 3.42, "50 eV": 6.14, "70 eV": 7.33, "100 eV": 7.89, "200 eV": 7.25, "500 eV": 4.8, "1000 eV": 3.05}, "its_peak": {"eV": 112, "Å²": 7.92}, "BEB_rate_coefficient_for_Maxwellian_electrons_m³_per_s": {"kT = 2 eV": 2.2e-17, "kT = 3 eV": 3.6e-16, "kT = 5 eV": 4e-15, "kT = 10 eV": 3.2e-14}, "agreement": "Its first level, at 12.80 eV, is 1% above ωB97M-V's vertical ionisation energy. Its peak is 24% above that on Hartree–Fock's levels, and its rate at kT = 3 eV is 97% above theirs."}, "in_ωB97M-V": {"dipole_moment_D": 0.71, "mean_polarisability_Å³": 5.11}, "atoms_in_ωB97X-D3(BJ)_Å": "Cl 0.000 0.000 0.000; F -0.268 -1.557 -0.572; F 0.675 1.510 0.296; F 1.021 -0.645 1.168; F -0.614 0.598 -1.445", "run_times": ["ωB97X-D3(BJ) relaxations of a neutral species, with its vibrations, and its single points in four functionals and with spin–orbit coupling, and its ions at that structure, its Hartree–Fock orbitals and its dipole in small fields, in PySCF (5 atoms): 278 s on 4 vCPUs (Intel Xeon).", "ωB97X-D3(BJ) single points of a neutral and its cation, with the neutral's Hartree–Fock orbitals and G0W0 levels, in PySCF (5 atoms): 52 s on 4 vCPUs (AMD EPYC)."]}